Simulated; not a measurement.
{"formula": "Ca2SnS4", "space_group": "Pnma", "property": "shifts of the vibrations at Γ with pressure", "method": {"name": "harmonic modes at Γ, from force constants by displacements in r²SCAN+rVV10, in cells with 2% less and more volume, with the shape and atoms relaxed", "program": "The DFT code, with our own scripts for the modes and their slopes", "known_error": "In our tests on 14 insulators without moments, half of 62 measured slopes, all under 10 cm⁻¹ per GPa, were met within 0.4, and nine in ten within 1.1."}, "notes": ["A Grüneisen parameter is −d ln ν/d ln V, and a slope is that times the frequency over the bulk modulus, both at zero pressure and 0 K.", "Under 50 cm⁻¹ neither a Grüneisen parameter nor a slope counts as a value, since a small error in the forces can change them much.", "In our tests, two codes' Grüneisen parameters differed by up to 0.15 for lines above 170 cm⁻¹, and mostly by up to 0.4 for those from 90 to 150, and none under 90 was compared. For a line near 90 cm⁻¹ that pressure softens fast, they were −5.9 and −4.4.", "Polar modes are taken at their transverse frequencies.", "The values leave out spin–orbit coupling.", "The remaining notes are on the crystal's structure and ground state.", "The gap in r²SCAN+rVV10 is typically 20 to 30% too narrow, by our tests."], "structure": {"cell": {"a": 13.862, "b": 8.155, "c": 6.542}, "sites": [["Ca", "4a", 0, 0, 0], ["Ca", "4c", 0.2284, 0.25, 0.4908], ["Sn", "4c", 0.4071, 0.25, 0.915], ["S", "4c", 0.0653, 0.25, 0.7393], ["S", "4c", 0.407, 0.25, 0.2766], ["S", "8d", 0.1695, 0.5212, 0.2485]], "relaxed_in": "r²SCAN+rVV10", "starting_structure": "a calculated one from the Materials Project"}, "values": {"highest_mode_slope_cm-1_per_GPa": 7.2, "highest_mode_gruneisen_parameter": 0.82, "least_gruneisen_parameter_of_modes_from_50_cm-1": -2.1, "modes": [{"frequency_cm-1": 41, "symmetry": "Au", "allowed_in": "neither Raman nor infrared", "gruneisen_parameter": null, "slope_cm-1_per_GPa": null, "kinetic_energy_and_motion": "S 42%, Ca 31%, Sn 27%"}, {"frequency_cm-1": 55, "symmetry": "B3g", "allowed_in": "Raman", "gruneisen_parameter": -0.5, "slope_cm-1_per_GPa": -0.6, "kinetic_energy_and_motion": "Sn 41%, S 32%, Ca 27%; shifts SnS₄ groups"}, {"frequency_cm-1": 55, "symmetry": "B3u", "allowed_in": "infrared", "gruneisen_parameter": 0.7, "slope_cm-1_per_GPa": 0.8, "kinetic_energy_and_motion": "Sn 46%, S 35%, Ca 20%; shifts SnS₄ groups"}, {"frequency_cm-1": 60, "symmetry": "Au", "allowed_in": "neither Raman nor infrared", "gruneisen_parameter": -1.9, "slope_cm-1_per_GPa": -2.6, "kinetic_energy_and_motion": "S 45%, Ca 31%, Sn 25%"}, {"frequency_cm-1": 64, "symmetry": "B2u", "allowed_in": "infrared", "gruneisen_parameter": -2.1, "slope_cm-1_per_GPa": -3.1, "kinetic_energy_and_motion": "S 49%, Ca 44%"}, {"frequency_cm-1": 67, "symmetry": "Ag", "allowed_in": "Raman", "gruneisen_parameter": 0.0, "slope_cm-1_per_GPa": 0.0, "kinetic_energy_and_motion": "Sn 53%, S 34%; shifts SnS₄ groups"}, {"frequency_cm-1": 72, "symmetry": "B2g", "allowed_in": "Raman", "gruneisen_parameter": 0.0, "slope_cm-1_per_GPa": 0.1, "kinetic_energy_and_motion": "Sn 70%, S 24%; shifts SnS₄ groups"}, {"frequency_cm-1": 75, "symmetry": "Ag", "allowed_in": "Raman", "gruneisen_parameter": 0.4, "slope_cm-1_per_GPa": 0.7, "kinetic_energy_and_motion": "Sn 51%, S 31%, Ca 18%; shifts SnS₄ groups"}, {"frequency_cm-1": 75, "symmetry": "B1u", "allowed_in": "infrared", "gruneisen_parameter": 0.3, "slope_cm-1_per_GPa": 0.6, "kinetic_energy_and_motion": "Sn 67%, S 28%; shifts SnS₄ groups"}, {"frequency_cm-1": 75, "symmetry": "B1g", "allowed_in": "Raman", "gruneisen_parameter": 0.0, "slope_cm-1_per_GPa": -0.1, "kinetic_energy_and_motion": "Sn 74%, S 22%; shifts SnS₄ groups"}, {"frequency_cm-1": 90, "symmetry": "Au", "allowed_in": "neither Raman nor infrared", "gruneisen_parameter": -0.7, "slope_cm-1_per_GPa": -1.4, "kinetic_energy_and_motion": "Ca 46%, S 39%, Sn 15%"}, {"frequency_cm-1": 93, "symmetry": "B2g", "allowed_in": "Raman", "gruneisen_parameter": 0.6, "slope_cm-1_per_GPa": 1.3, "kinetic_energy_and_motion": "Sn 56%, S 35%; shifts SnS₄ groups"}, {"frequency_cm-1": 99, "symmetry": "B2u", "allowed_in": "infrared", "gruneisen_parameter": -0.5, "slope_cm-1_per_GPa": -1.2, "kinetic_energy_and_motion": "Ca 55%, S 45%"}, {"frequency_cm-1": 103, "symmetry": "B2u", "allowed_in": "infrared", "gruneisen_parameter": -0.4, "slope_cm-1_per_GPa": -0.9, "kinetic_energy_and_motion": "Ca 50%, S 31%, Sn 19%"}, {"frequency_cm-1": 104, "symmetry": "B3u", "allowed_in": "infrared", "gruneisen_parameter": -0.3, "slope_cm-1_per_GPa": -0.7, "kinetic_energy_and_motion": "Ca 38%, Sn 36%, S 26%"}, {"frequency_cm-1": 106, "symmetry": "B1u", "allowed_in": "infrared", "gruneisen_parameter": -0.5, "slope_cm-1_per_GPa": -1.1, "kinetic_energy_and_motion": "Ca 50%, S 47%"}, {"frequency_cm-1": 107, "symmetry": "B3g", "allowed_in": "Raman", "gruneisen_parameter": 0.3, "slope_cm-1_per_GPa": 0.6, "kinetic_energy_and_motion": "S 39%, Sn 34%, Ca 27%"}, {"frequency_cm-1": 109, "symmetry": "B1u", "allowed_in": "infrared", "gruneisen_parameter": 0.0, "slope_cm-1_per_GPa": 0.1, "kinetic_energy_and_motion": "Ca 55%, S 40%"}, {"frequency_cm-1": 124, "symmetry": "Au", "allowed_in": "neither Raman nor infrared", "gruneisen_parameter": -0.1, "slope_cm-1_per_GPa": -0.2, "kinetic_energy_and_motion": "Ca 55%, S 38%"}, {"frequency_cm-1": 125, "symmetry": "B3u", "allowed_in": "infrared", "gruneisen_parameter": 0.2, "slope_cm-1_per_GPa": 0.7, "kinetic_energy_and_motion": "Ca 57%, S 31%"}, {"frequency_cm-1": 127, "symmetry": "B1u", "allowed_in": "infrared", "gruneisen_parameter": 0.4, "slope_cm-1_per_GPa": 1.1, "kinetic_energy_and_motion": "Ca 62%, S 22%, Sn 15%"}, {"frequency_cm-1": 132, "symmetry": "Ag", "allowed_in": "Raman", "gruneisen_parameter": 0.5, "slope_cm-1_per_GPa": 1.4, "kinetic_energy_and_motion": "Ca 40%, Sn 31%, S 29%"}, {"frequency_cm-1": 140, "symmetry": "B2g", "allowed_in": "Raman", "gruneisen_parameter": 0.5, "slope_cm-1_per_GPa": 1.8, "kinetic_energy_and_motion": "S 53%, Ca 36%"}, {"frequency_cm-1": 141, "symmetry": "B1g", "allowed_in": "Raman", "gruneisen_parameter": 1.5, "slope_cm-1_per_GPa": 4.7, "kinetic_energy_and_motion": "S 84%, Ca 16%; turns SnS₄ groups"}, {"frequency_cm-1": 145, "symmetry": "B2u", "allowed_in": "infrared", "gruneisen_parameter": 0.1, "slope_cm-1_per_GPa": 0.4, "kinetic_energy_and_motion": "S 52%, Ca 31%, Sn 17%; bends SnS₄ groups"}, {"frequency_cm-1": 148, "symmetry": "Ag", "allowed_in": "Raman", "gruneisen_parameter": 0.6, "slope_cm-1_per_GPa": 2.2, "kinetic_energy_and_motion": "Ca 48%, S 46%"}, {"frequency_cm-1": 155, "symmetry": "B3g", "allowed_in": "Raman", "gruneisen_parameter": 1.4, "slope_cm-1_per_GPa": 4.9, "kinetic_energy_and_motion": "S 89%; turns SnS₄ groups"}, {"frequency_cm-1": 169, "symmetry": "B3u", "allowed_in": "infrared", "gruneisen_parameter": 0.8, "slope_cm-1_per_GPa": 3.2, "kinetic_energy_and_motion": "S 65%, Ca 29%"}, {"frequency_cm-1": 171, "symmetry": "B1g", "allowed_in": "Raman", "gruneisen_parameter": 1.16, "slope_cm-1_per_GPa": 4.6, "kinetic_energy_and_motion": "S 93%"}, {"frequency_cm-1": 173, "symmetry": "B2g", "allowed_in": "Raman", "gruneisen_parameter": 0.94, "slope_cm-1_per_GPa": 3.8, "kinetic_energy_and_motion": "S 56%, Ca 39%"}, {"frequency_cm-1": 173, "symmetry": "B3g", "allowed_in": "Raman", "gruneisen_parameter": 1.12, "slope_cm-1_per_GPa": 4.5, "kinetic_energy_and_motion": "S 96%; bends SnS₄ groups"}, {"frequency_cm-1": 175, "symmetry": "B1g", "allowed_in": "Raman", "gruneisen_parameter": 1.9, "slope_cm-1_per_GPa": 7.6, "kinetic_energy_and_motion": "S 55%, Ca 45%"}, {"frequency_cm-1": 175, "symmetry": "Ag", "allowed_in": "Raman", "gruneisen_parameter": 1.21, "slope_cm-1_per_GPa": 4.9, "kinetic_energy_and_motion": "S 85%; turns SnS₄ groups"}, {"frequency_cm-1": 178, "symmetry": "Au", "allowed_in": "neither Raman nor infrared", "gruneisen_parameter": 1.94, "slope_cm-1_per_GPa": 8.0, "kinetic_energy_and_motion": "S 84%, Ca 16%; turns SnS₄ groups"}, {"frequency_cm-1": 183, "symmetry": "B1u", "allowed_in": "infrared", "gruneisen_parameter": 0.72, "slope_cm-1_per_GPa": 3.0, "kinetic_energy_and_motion": "S 44%, Ca 37%, Sn 20%"}, {"frequency_cm-1": 188, "symmetry": "B2g", "allowed_in": "Raman", "gruneisen_parameter": 1.65, "slope_cm-1_per_GPa": 7.1, "kinetic_energy_and_motion": "S 70%, Ca 29%; bends SnS₄ groups"}, {"frequency_cm-1": 198, "symmetry": "B2u", "allowed_in": "infrared", "gruneisen_parameter": 2.19, "slope_cm-1_per_GPa": 10.0, "kinetic_energy_and_motion": "Ca 57%, S 43%"}, {"frequency_cm-1": 201, "symmetry": "B3u", "allowed_in": "infrared", "gruneisen_parameter": 1.41, "slope_cm-1_per_GPa": 6.5, "kinetic_energy_and_motion": "Ca 57%, S 43%"}, {"frequency_cm-1": 204, "symmetry": "Au", "allowed_in": "neither Raman nor infrared", "gruneisen_parameter": 2.05, "slope_cm-1_per_GPa": 9.6, "kinetic_energy_and_motion": "Ca 81%"}, {"frequency_cm-1": 207, "symmetry": "B1g", "allowed_in": "Raman", "gruneisen_parameter": 1.78, "slope_cm-1_per_GPa": 8.5, "kinetic_energy_and_motion": "S 94%"}, {"frequency_cm-1": 213, "symmetry": "B1u", "allowed_in": "infrared", "gruneisen_parameter": 1.78, "slope_cm-1_per_GPa": 8.7, "kinetic_energy_and_motion": "Ca 56%, S 43%"}, {"frequency_cm-1": 213, "symmetry": "Ag", "allowed_in": "Raman", "gruneisen_parameter": 1.04, "slope_cm-1_per_GPa": 5.1, "kinetic_energy_and_motion": "S 85%; bends SnS₄ groups"}, {"frequency_cm-1": 214, "symmetry": "B3u", "allowed_in": "infrared", "gruneisen_parameter": 1.45, "slope_cm-1_per_GPa": 7.1, "kinetic_energy_and_motion": "Ca 61%, S 35%"}, {"frequency_cm-1": 216, "symmetry": "Au", "allowed_in": "neither Raman nor infrared", "gruneisen_parameter": 1.76, "slope_cm-1_per_GPa": 8.7, "kinetic_energy_and_motion": "S 61%, Ca 39%"}, {"frequency_cm-1": 219, "symmetry": "B3g", "allowed_in": "Raman", "gruneisen_parameter": 0.74, "slope_cm-1_per_GPa": 3.7, "kinetic_energy_and_motion": "S 95%; bends SnS₄ groups"}, {"frequency_cm-1": 219, "symmetry": "B3u", "allowed_in": "infrared", "gruneisen_parameter": 1.61, "slope_cm-1_per_GPa": 8.1, "kinetic_energy_and_motion": "Ca 57%, S 41%"}, {"frequency_cm-1": 225, "symmetry": "B2g", "allowed_in": "Raman", "gruneisen_parameter": 1.75, "slope_cm-1_per_GPa": 9.0, "kinetic_energy_and_motion": "S 66%, Ca 31%"}, {"frequency_cm-1": 228, "symmetry": "B2u", "allowed_in": "infrared", "gruneisen_parameter": 2.11, "slope_cm-1_per_GPa": 11.0, "kinetic_energy_and_motion": "S 58%, Ca 42%"}, {"frequency_cm-1": 230, "symmetry": "B1g", "allowed_in": "Raman", "gruneisen_parameter": 1.01, "slope_cm-1_per_GPa": 5.3, "kinetic_energy_and_motion": "S 74%, Ca 21%; bends SnS₄ groups"}, {"frequency_cm-1": 231, "symmetry": "Au", "allowed_in": "neither Raman nor infrared", "gruneisen_parameter": 1.73, "slope_cm-1_per_GPa": 9.2, "kinetic_energy_and_motion": "S 60%, Ca 40%"}, {"frequency_cm-1": 232, "symmetry": "B3g", "allowed_in": "Raman", "gruneisen_parameter": 2.46, "slope_cm-1_per_GPa": 13.1, "kinetic_energy_and_motion": "S 69%, Ca 30%"}, {"frequency_cm-1": 232, "symmetry": "B1u", "allowed_in": "infrared", "gruneisen_parameter": 1.6, "slope_cm-1_per_GPa": 8.5, "kinetic_energy_and_motion": "Ca 68%, S 29%"}, {"frequency_cm-1": 235, "symmetry": "B2u", "allowed_in": "infrared", "gruneisen_parameter": 1.98, "slope_cm-1_per_GPa": 10.7, "kinetic_energy_and_motion": "S 62%, Ca 37%"}, {"frequency_cm-1": 238, "symmetry": "Ag", "allowed_in": "Raman", "gruneisen_parameter": 2.02, "slope_cm-1_per_GPa": 11.0, "kinetic_energy_and_motion": "S 63%, Ca 31%"}, {"frequency_cm-1": 238, "symmetry": "B1u", "allowed_in": "infrared", "gruneisen_parameter": 1.74, "slope_cm-1_per_GPa": 9.5, "kinetic_energy_and_motion": "S 62%, Ca 30%; bends SnS₄ groups"}, {"frequency_cm-1": 240, "symmetry": "B3u", "allowed_in": "infrared", "gruneisen_parameter": 1.51, "slope_cm-1_per_GPa": 8.3, "kinetic_energy_and_motion": "S 54%, Ca 44%"}, {"frequency_cm-1": 241, "symmetry": "B2g", "allowed_in": "Raman", "gruneisen_parameter": 1.06, "slope_cm-1_per_GPa": 5.8, "kinetic_energy_and_motion": "S 86%; bends SnS₄ groups"}, {"frequency_cm-1": 242, "symmetry": "Au", "allowed_in": "neither Raman nor infrared", "gruneisen_parameter": 1.57, "slope_cm-1_per_GPa": 8.7, "kinetic_energy_and_motion": "Ca 60%, S 40%"}, {"frequency_cm-1": 243, "symmetry": "B2u", "allowed_in": "infrared", "gruneisen_parameter": 1.61, "slope_cm-1_per_GPa": 9.0, "kinetic_energy_and_motion": "Ca 57%, S 42%"}, {"frequency_cm-1": 246, "symmetry": "B3u", "allowed_in": "infrared", "gruneisen_parameter": 1.28, "slope_cm-1_per_GPa": 7.2, "kinetic_energy_and_motion": "Ca 55%, S 32%"}, {"frequency_cm-1": 249, "symmetry": "B1u", "allowed_in": "infrared", "gruneisen_parameter": 1.25, "slope_cm-1_per_GPa": 7.1, "kinetic_energy_and_motion": "S 64%, Ca 33%"}, {"frequency_cm-1": 255, "symmetry": "Ag", "allowed_in": "Raman", "gruneisen_parameter": 1.58, "slope_cm-1_per_GPa": 9.2, "kinetic_energy_and_motion": "S 67%, Ca 23%; bends SnS₄ groups"}, {"frequency_cm-1": 266, "symmetry": "B3u", "allowed_in": "infrared", "gruneisen_parameter": 1.49, "slope_cm-1_per_GPa": 9.1, "kinetic_energy_and_motion": "S 48%, Ca 46%"}, {"frequency_cm-1": 268, "symmetry": "B1u", "allowed_in": "infrared", "gruneisen_parameter": 1.45, "slope_cm-1_per_GPa": 8.9, "kinetic_energy_and_motion": "Ca 65%, S 33%"}, {"frequency_cm-1": 269, "symmetry": "B2g", "allowed_in": "Raman", "gruneisen_parameter": 1.17, "slope_cm-1_per_GPa": 7.2, "kinetic_energy_and_motion": "S 52%, Ca 43%"}, {"frequency_cm-1": 336, "symmetry": "Ag", "allowed_in": "Raman", "gruneisen_parameter": 0.69, "slope_cm-1_per_GPa": 5.3, "kinetic_energy_and_motion": "S 81%, Sn 18%; stretches Sn–S antisymmetrically"}, {"frequency_cm-1": 336, "symmetry": "B3g", "allowed_in": "Raman", "gruneisen_parameter": 0.59, "slope_cm-1_per_GPa": 4.6, "kinetic_energy_and_motion": "S 80%, Sn 20%; stretches Sn–S antisymmetrically"}, {"frequency_cm-1": 338, "symmetry": "B2u", "allowed_in": "infrared", "gruneisen_parameter": 0.62, "slope_cm-1_per_GPa": 4.8, "kinetic_energy_and_motion": "S 79%, Sn 19%; stretches Sn–S antisymmetrically"}, {"frequency_cm-1": 338, "symmetry": "B2g", "allowed_in": "Raman", "gruneisen_parameter": 0.64, "slope_cm-1_per_GPa": 4.9, "kinetic_energy_and_motion": "S 81%, Sn 19%; stretches Sn–S antisymmetrically"}, {"frequency_cm-1": 343, "symmetry": "B1g", "allowed_in": "Raman", "gruneisen_parameter": 0.5, "slope_cm-1_per_GPa": 3.9, "kinetic_energy_and_motion": "S 78%, Sn 21%; stretches Sn–S antisymmetrically"}, {"frequency_cm-1": 344, "symmetry": "Au", "allowed_in": "neither Raman nor infrared", "gruneisen_parameter": 0.53, "slope_cm-1_per_GPa": 4.2, "kinetic_energy_and_motion": "S 77%, Sn 21%; stretches Sn–S antisymmetrically"}, {"frequency_cm-1": 350, "symmetry": "B3u", "allowed_in": "infrared", "gruneisen_parameter": 0.72, "slope_cm-1_per_GPa": 5.8, "kinetic_energy_and_motion": "S 83%; stretches Sn–S"}, {"frequency_cm-1": 350, "symmetry": "Ag", "allowed_in": "Raman", "gruneisen_parameter": 0.65, "slope_cm-1_per_GPa": 5.2, "kinetic_energy_and_motion": "S 99%; stretches Sn–S symmetrically"}, {"frequency_cm-1": 353, "symmetry": "B1u", "allowed_in": "infrared", "gruneisen_parameter": 0.72, "slope_cm-1_per_GPa": 5.8, "kinetic_energy_and_motion": "S 93%; stretches Sn–S symmetrically"}, {"frequency_cm-1": 354, "symmetry": "B3u", "allowed_in": "infrared", "gruneisen_parameter": 0.65, "slope_cm-1_per_GPa": 5.3, "kinetic_energy_and_motion": "S 90%; stretches Sn–S"}, {"frequency_cm-1": 355, "symmetry": "B2g", "allowed_in": "Raman", "gruneisen_parameter": 0.7, "slope_cm-1_per_GPa": 5.7, "kinetic_energy_and_motion": "S 96%; stretches Sn–S symmetrically"}, {"frequency_cm-1": 374, "symmetry": "B1u", "allowed_in": "infrared", "gruneisen_parameter": 0.66, "slope_cm-1_per_GPa": 5.6, "kinetic_energy_and_motion": "S 77%, Sn 18%; stretches Sn–S antisymmetrically"}, {"frequency_cm-1": 377, "symmetry": "B3u", "allowed_in": "infrared", "gruneisen_parameter": 0.87, "slope_cm-1_per_GPa": 7.5, "kinetic_energy_and_motion": "S 79%, Sn 21%; stretches Sn–S antisymmetrically"}, {"frequency_cm-1": 377, "symmetry": "B1u", "allowed_in": "infrared", "gruneisen_parameter": 0.86, "slope_cm-1_per_GPa": 7.4, "kinetic_energy_and_motion": "S 78%, Sn 18%; stretches Sn–S antisymmetrically"}, {"frequency_cm-1": 380, "symmetry": "Ag", "allowed_in": "Raman", "gruneisen_parameter": 0.87, "slope_cm-1_per_GPa": 7.6, "kinetic_energy_and_motion": "S 81%, Sn 18%; stretches Sn–S antisymmetrically"}, {"frequency_cm-1": 382, "symmetry": "B2g", "allowed_in": "Raman", "gruneisen_parameter": 0.82, "slope_cm-1_per_GPa": 7.2, "kinetic_energy_and_motion": "S 81%, Sn 19%; stretches Sn–S antisymmetrically"}], "bulk_modulus_GPa": 44, "percent_change_of_axes_for_1_percent_of_volume": {"a": 0.46, "b": 0.35, "c": 0.19}}, "ground_state": {"method": "r²SCAN+rVV10", "program": "dft", "energy_above_hull_meV_per_atom": 22, "magnetic_order": "none"}, "notes_on_the_results": {"notes": ["A separate calculation of its harmonic spectrum, by frozen waves, found no imaginary mode at its own wavevectors."]}, "run_times": {"this_property": ["r²SCAN+rVV10 relaxation in a fixed cell, 8 runs (28 atoms, 60 k-points): from 16 s (1 step) to 39 s (4 steps) on 16 vCPUs (AMD EPYC), summing to 3.8 min.", "r²SCAN+rVV10 finite-difference Γ-point phonons with their ground state, 2 runs (28 atoms, 24 k-points): 3.4 to 3.5 min each on 16 vCPUs (AMD EPYC).", "r²SCAN+rVV10 finite-difference Γ-point phonons with their ground state (28 atoms, 24 k-points): 3.5 min on 16 vCPUs (AMD EPYC).", "Together these used 3.8 vCPU-hours."]}}